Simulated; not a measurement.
{"formula": "CsBePuSe3", "space_group": "P2_1/m", "property": "band gap", "method": {"name": "HSE06, without phonons or spin–orbit coupling", "program": "dft", "known_error": "We have no test on such magnets, and in our tests on four magnetic dioxides of actinides HSE06 missed the measured gap by 0.3 eV on average."}, "notes": ["Spin–orbit coupling, which is left out, splits a partly filled f shell, and may change this gap markedly.", "The remaining notes are on the crystal's structure and ground state.", "A partly filled 5f shell has several states in r²SCAN, and a calculation can end in one that is up to 0.1 eV per atom above the lowest, with another gap and another ranking of the magnetic orders.", "r²SCAN puts the filled 5f levels of plutonium too high and the empty ones too low, so the real gap may be much wider than r²SCAN's.", "r²SCAN+rVV10 can choose the wrong magnetic order, or give one to a crystal that really has none."], "caution": "Some of these results are doubtful; see the notes after them.", "values": {"band_gap_eV": 2.15, "gap_type": "direct", "valence_top_at": "Γ", "conduction_bottom_at": "Γ", "least_direct_gap_eV": 2.15, "band_gap_with_spin_orbit_eV": null}, "structure": {"cell": {"a": 9.922, "b": 4.078, "c": 9.732, "beta": 110.13}, "sites": [["Cs", "2e", 0.2072, 0.25, 0.2422], ["Be", "2e", 0.0738, 0.25, 0.6088], ["Pu", "2e", 0.6701, 0.25, 0.1488], ["Se", "2e", 0.1177, 0.25, 0.8447], ["Se", "2e", 0.5291, 0.25, 0.8342], ["Se", "2e", 0.8415, 0.25, 0.4669]], "relaxed_in": "r²SCAN+rVV10", "starting_structure": "a calculated one from the Alexandria database"}, "ground_state": {"method": "r²SCAN+rVV10", "program": "dft", "energy_above_hull_meV_per_atom": 52, "band_gap_eV": 0.69, "band_gap_with_spin_orbit_eV": 0.65, "magnetic_order": "ferromagnetic", "kind_of_order_is_decided_in_this_method": false}, "notes_on_the_results": {"notes": ["Both edges belong to the majority spin.", "HSE06's state is the lower of two that were found with the d or f orbitals filled differently, by 7 meV per atom.", "HSE06 with spin–orbit coupling isn't set up here for magnets. The change that the coupling makes in r²SCAN+rVV10 would leave a gap of 2.10 eV, but what it does to this partly filled shell there needn't hold in HSE06.", "The remaining notes are on the crystal's structure and ground state.", "The ground state's moments on plutonium are the spins alone, without the orbital moments that spin–orbit coupling brings. The real moments on plutonium, and their order, may be quite different, or they may vanish.", "The magnetic order is undecided, since the lowest states are too close to rank with confidence."]}, "run_times": {"this_property": ["HSE06 single point with band energies, 2 runs (12 atoms, 30 k-points, bands at 10 k-points, spin-polarised): 6.2 to 20 min each on 16 vCPUs.", "PBEsol+U single point, 2 runs (12 atoms, 12 k-points, spin-polarised): 20 to 43 s each on 4 vCPUs (Intel Xeon).", "PBEsol+U search for the lowest filling of the orbitals (12 atoms, 12 k-points, spin-polarised, light settings): 1.9 min on 4 vCPUs (Intel Xeon).", "Together these used 7.2 vCPU-hours."]}}